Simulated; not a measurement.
{"formula": "RbZn2(BO3)Cl2", "space_group": "R32", "property": "point defect", "of": {"defect": "Li on Zn's site"}, "method": {"name": "DD-RSH-CAM supercell at one k-point, with the atoms held where r²SCAN left them after a search in PBEsol, and corrected for its size", "program": "VASP 6.6.1, with our DFT code for the band gap and the permittivities, and pydefect 0.10.1 for the correction", "known_error": "Four deep acceptors' levels were 0.4 to 1.2 eV deeper than measured."}, "notes": ["Charges from +1 to −1 were calculated, in a supercell of 54 atoms whose images lie 9.9 Å apart. There, at one mean-value k-point, away from Γ, VASP relaxed nine defect structures with PBEsol, and then, with r²SCAN, the best at each charge that the defect held. A relaxation stops, often at its first step in the second functional, once it is predicted to gain under 4 meV more in the first or 8 meV in the second, and that gain is counted. One that runs out of steps may have up to 50 meV left. The size correction (after Kumagai and Oba) uses a static permittivity of 4.5 to 5.2 by axis.", "Only the nearest neighbours are listed, so longer bonds may be left out.", "In our tests on nine oxides of Zn, Cd or main-group metals, DD-RSH-CAM's gap was always wider than the measured one, by 0.7 eV on average. So this gap may be too wide, and levels may lie nearer one edge or both than is given.", "The remaining notes are on the crystal's structure and ground state.", "The gap in r²SCAN is typically 20 to 30% too narrow, by our tests."], "caution": "Some of these results are doubtful; see the notes after them.", "values": {"host_band_gap_eV": 8.71, "stable_charges": [0, -1], "further_charges_may_be_stable": true, "transition_levels": [{"charges": "0/-1", "above_valence_band_eV": 3.01, "below_conduction_band_eV": 5.71}]}, "structure": {"cell": {"a": 4.972, "c": 27.379}, "sites": [["Rb", "3a", 0, 0, 0], ["Zn", "6c", 0, 0, 0.1926], ["B", "3b", 0, 0, 0.5], ["O", "9e", 0.7236, 0, 0.5], ["Cl", "6c", 0, 0, 0.275]], "relaxed_in": "r²SCAN", "starting_structure": "a calculated one from the Open Quantum Materials Database"}, "ground_state": {"method": "r²SCAN", "program": "our DFT code", "energy_above_hull_meV_per_atom": 0, "magnetic_order": "none"}, "notes_on_the_results": {"notes": ["VASP then ran DD-RSH-CAM on three of the defect's structures and on the perfect cell, with the atoms held. Those are the states that were stable in r²SCAN or might become so, and the hybrid hasn't tested any other charge. The valence-band top is the perfect cell's highest level, moved by r²SCAN's step from its k-point to the true top, and the gap of 8.7 eV is DD-RSH-CAM's by our DFT code. DD-RSH-CAM's share of exact exchange falls from 100% at short range to 42% at long range, which is the inverse of the crystal's electronic permittivity, and is half way between at 0.4 Å.", "As the Fermi level rises through the gap, the defect's charge goes from 0 to −1. (0/−1) lies 3.01 eV above the valence-band top and 5.71 eV below the conduction-band bottom. No positive state was found to be stable in the gap (but no starting structure put a second hole into the first one's distortion).", "Counting from the valence-band top, the study from r²SCAN's energies, in HSE06's gap of 5.6 eV, has (0/−1) at 1.75 eV. That puts (0/−1) 3.86 eV below HSE06's conduction-band bottom. That study's energy at a charge of 0 isn't plain r²SCAN's, whose self-interaction tends to spread a carrier. The trapped hole's energy is taken from its orbital, as calculated in the same structure without that carrier.", "At a charge of −1, it has 3 O at 1.92 Å and 1 Cl at 2.37 Å, where Zn had 3 O at 1.95 Å and 1 Cl at 2.26 Å. At a charge of 0, with one unpaired electron and 93% of the atoms' spin on one O and one Cl, it has 3 O at 1.84 to 1.91 Å and 1 Cl at 2.43 Å, where Zn had 3 O at 1.95 Å and 1 Cl at 2.26 Å, and lies 0.4 Å off the site, and one Cl atom has moved 1.1 Å off its site.", "At a charge of 0, DD-RSH-CAM leaves a force of 1.1 eV/Å, net of any in the perfect cell, on an atom, so that state might gain up to some tenths of an eV by relaxing. With self-interaction taken out, the study in r²SCAN traps a hole 1.75 eV from the valence-band top, at a charge of 0. Methods can differ by half an eV or more on such a carrier, even on one structure."]}, "run_times": {"this_property": ["Our DFT code, r²SCAN DFPT permittivity and Born charges with their ground state (9 atoms, 49 k-points, further k-points of its own for the field's response): 37 s on 4 vCPUs (AMD EPYC).", "Our DFT code, RPA@r²SCAN dielectric matrix at one q-point with its ground state (9 atoms, 4 k-points, 815 empty bands, 150 eV screening cutoff): 6 s on 16 vCPUs (AMD EPYC).", "Our DFT code, DD-RSH-CAM single point (9 atoms, 32 k-points): 11 s on 16 vCPUs (AMD EPYC).", "Our DFT code, DD-RSH-CAM's screened stand-in single point with band energies (9 atoms, 32 k-points, bands at 1 k-point): 35 s on 16 vCPUs (Intel Xeon).", "Our DFT code, r²SCAN single point (9 atoms, 49 k-points): 8 s on 4 vCPUs (AMD EPYC).", "Our DFT code, HSE06 single point with band energies (9 atoms, 32 k-points, bands at 1 k-point): 23 s on 16 vCPUs (AMD EPYC).", "Our DFT code, r²SCAN single point with band energies (9 atoms, 108 k-points, bands at 4 k-points): 10 s on 4 vCPUs (AMD EPYC).", "Our DFT code, r²SCAN DFPT Γ-point phonons, permittivity and Born charges with their ground state (9 atoms, 49 k-points, further k-points of its own for the field's response): 23 s on 16 vCPUs (AMD EPYC).", "pydefect, finite-size charge corrections, 17 runs: 2 to 4 s each on 4 vCPUs (AMD EPYC), summing to 41 s.", "Its runs, timed or not, include those on the perfect crystal, and the semilocal search for the defect's structures."]}}